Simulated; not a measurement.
{"formula": "Fe6RhPt", "space_group": "P4/mmm", "property": "electric field gradients and quadrupole couplings", "method": {"name": "r²SCAN", "program": "dft", "known_error": "These runs use the DFT code's usual PAW data, as the ground state did."}, "notes": ["The gradients are for atoms at rest. Vzz is the tensor's principal value of largest size. A site's number counts its element's sites in the structure's order.", "Spin–orbit coupling is left out, which can move the gradients at and beside Pt. In our tests it moved some heavy elements' by next to nothing, and Bi's in Bi₂Se₃ by over half.", "We haven't compared a gradient at Pt with measurement, so the known error doesn't cover it.", "The gradients are those of the magnetic state, whose order, uneven filling of the orbitals or slight distortion can give a site a gradient or an asymmetry that the structure's symmetry forbids. Where it makes a site's atoms differ, the largest is given.", "The remaining notes are on the crystal's structure and ground state.", "r²SCAN puts the magnetic metals Cr, Fe and Co too low in energy beside many of their compounds, so one that has been made can seem unstable, most of all where that element is among its competing phases.", "The magnetic orders were compared without spin–orbit coupling, which is strong on Rh, and can change which is lowest.", "r²SCAN can give a metal moments that are too large, or that the real one lacks, and can choose the wrong order."], "caution": "Some of these results are doubtful; see the notes after them.", "structure": {"cell": {"a": 5.888, "c": 2.957}, "sites": [["Fe", "2e", 0, 0.5, 0.5], ["Fe", "4j", 0.247, 0.247, 0], ["Rh", "1b", 0, 0, 0.5], ["Pt", "1d", 0.5, 0.5, 0.5]], "relaxed_in": "r²SCAN", "starting_structure": "a calculated one from the Alexandria database"}, "values": {"sites": {"Fe1": {"Vzz_1e21_V_per_m2": 1.59, "asymmetry": 0.69}, "Fe2": {"Vzz_1e21_V_per_m2": -1.74, "asymmetry": 0.98}, "Rh": {"Vzz_1e21_V_per_m2": 2.52, "asymmetry": 0.0}, "Pt": {"Vzz_1e21_V_per_m2": 11.9, "asymmetry": 0.0, "Vzz_axis": "along c"}}}, "ground_state": {"method": "r²SCAN", "program": "dft", "energy_above_hull_meV_per_atom": 26, "magnetic_order": "ferromagnetic"}, "notes_on_the_results": {"notes": ["By Löwdin's projections in the DFT code, Pt's d orbitals hold 9.02 electrons, and dxy + dx²−y² − (dxz + dyz)/2 − dz² is −0.01, with z along the axis of Vzz. These counts move charge from anions to cations, so they compare only between sites with like neighbours, and to about 0.03 electron. A positive imbalance makes Vzz more positive, but uneven p orbitals, which aren't counted, often outweigh it.", "The gradient at Pt is what is left of large parts that cancel.", "At Fe1, Fe2 and Rh, a coarser mesh of k-points may change the gradient by up to a quarter, or by 0.04 × 10²¹ V/m² where it is small.", "Where the asymmetry is near 1, Vzz's sign and axis say little.", "The remaining notes are on the crystal's structure and ground state.", "Another structure of this formula, one built by analogy with a form of Mn₆RhPt, in space group P4/mmm too but with its atoms arranged differently, lies 7 meV per atom below the crystal."]}, "run_times": {"this_property": ["r²SCAN single point with electric field gradients (8 atoms, 3,872 k-points, spin-polarised): 38 s on 16 vCPUs (Intel Xeon).", "r²SCAN single point with electric field gradients on a coarser k-mesh as a check (8 atoms, 1,782 k-points, spin-polarised): 92 s on 4 vCPUs (Intel Xeon).", "r²SCAN single point (8 atoms, 792 k-points, spin-polarised): 78 s on 4 vCPUs (AMD EPYC).", "Together these used 21 vCPU-minutes."]}}